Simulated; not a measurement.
{"formula": "Ca2GeS4", "space_group": "Fddd", "property": "band gap", "method": {"name": "HSE06, without phonons or spin–orbit coupling, but for the values that name the coupling", "program": "dft", "known_error": "In our tests on 150 semiconductors to which it gave 1 to 4 eV, HSE06 missed the measured gap by 0.3 eV on average, and was up to about 1 eV too narrow in ionic ones."}, "notes": ["HSE06's band edges were sought on its k-mesh, at points where the ground state's bands lie at or near their edges, and where its own levels pointed to a narrower gap. So a place that symmetry doesn't fix is usually taken from those bands, and is only rough.", "Coordinates of k are in the reciprocal axes of the conventional cell."], "caution": "The crystal's structure or ground state is in some doubt; see the notes after the results.", "structure": {"origin_choice": 2, "cell": {"a": 7.536, "b": 12.172, "c": 15.068}, "sites": [["Ca", "16f", 0.125, 0.4278, 0.125], ["Ge", "8a", 0.125, 0.125, 0.125], ["S", "32h", 0.0417, 0.2592, 0.4514]], "relaxed_in": "r²SCAN+rVV10", "starting_structure": "a calculated one from the Alexandria database"}, "values": {"band_gap_eV": 3.16, "gap_type": "indirect", "valence_top_at": "near k = (0, 0.48, 0)", "conduction_bottom_at": "Γ", "least_direct_gap_eV": 3.19, "least_direct_gap_at": "Γ", "band_gap_with_spin_orbit_eV": 3.17}, "ground_state": {"method": "r²SCAN+rVV10", "program": "dft", "energy_above_hull_meV_per_atom": 53, "band_gap_eV": 2.4, "magnetic_order": "none"}, "notes_on_the_results": {"notes": ["At their nearest, the two edges' k-points lie 0.25 Å⁻¹ apart.", "The gap with spin–orbit coupling is HSE06's, plus the 0.01 eV that the coupling adds to the gap in r²SCAN on this structure.", "The remaining notes are on the crystal's structure and ground state.", "The crystal lies 53 meV per atom above another structure of this formula, one from the Materials Project in space group Pnma."]}, "run_times": {"this_property": ["HSE06 single point with band energies (14 atoms, 32 k-points, bands at 2 k-points): 23 s on 16 vCPUs (AMD EPYC).", "r²SCAN single point, 2 runs (14 atoms): 10 s (32 k-points) and 15 s (108 k-points) on 4 vCPUs (AMD EPYC).", "r²SCAN single point with band energies (14 atoms, 32 k-points, bands at 65 k-points): 11 s on 16 vCPUs (AMD EPYC).", "r²SCAN single point with band energies (14 atoms, 32 k-points, bands at 12 k-points): 15 s on 4 vCPUs (AMD EPYC).", "r²SCAN+SOC single point with band energies (14 atoms, 32 k-points, with a search for the band edges over many further k-points): 20 s on 16 vCPUs (AMD EPYC).", "Together these used 17 vCPU-minutes.", "Of these, the runs added for a study of the band edges with spin–orbit coupling (methods run: r²SCAN, r²SCAN+SOC) used 11 vCPU-minutes.", "A calculation may also rest on runs that weren't added for it."]}}